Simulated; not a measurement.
{"material": "amorphous Si₀.₅Ti₀.₅O₁.₂₂N₀.₅₂ on InGaP₂", "family": "amorphous insulators on silicon, germanium and other cubic channels", "design": {"channel": "InGaP2", "host": "Ti", "guest": "Si", "share": 0.5, "nitrogen": 0.3}, "what": "one cell of amorphous Si₀.₅Ti₀.₅O₁.₂₂N₀.₅₂", "formula": "Ti21N22O51Si21", "method": "Quenched from the melt with the learned potential PET-MAD, which also gave the vibrations, and relaxed with its cell in r²SCAN (our DFT code). The gap with vibrations is from one snapshot, so its difference from the gap at rest is noisy. A gap is at Γ. It passes over one filled level for every 20 anions, and up to as many empty ones that are spread over fewer than ten atoms. The optical permittivity is from r²SCAN in VASP.", "check_against_measurements": {"summary": "This method failed its check, against internal photoemission from one group on 12 channels and photoemission from seven groups on silicon. Between channels, a change in the insulator's conduction edge over the channel's valence edge was 0.68 eV off (root mean square), where 0.5 was allowed and predicting no change gives 0.70. A change of insulator was 0.69 eV off for electrons, against 0.64, and 0.87 for holes, against 0.92. Without silica, both were about twice as far off as predicting no change. Against internal photoemission, the conduction edges of insulators other than silica lay 0.5 eV too low on silicon, on average, and 0.5 eV too high on germanium. Barriers for holes were 0.7 eV too high on average, and Al₂O₃'s and HfO₂'s on silicon 0.9 to 2.3 eV too high. Nine of the alloy channels weren't compared, SiGe among them. The channel's gap, which the barrier for electrons subtracts, is unchecked, as are the density, the permittivity and the bonds.", "properties": {}}, "caveats": ["By our own rule, a cell is partly crystallised if its cations' strongest Bragg peak is over half a perfect crystal's. Glassy ones have 0.15 to 0.4 of it, and some lie between.", "The hybrid's gaps of these glasses can miss those of real films by about 2 eV either way. Silica's is 9.9 eV against a measured 8.9 (Afanas'ev and Stesmans, 2000)."], "quench_ps": 13.8, "partly_crystallised": false, "density_g_cm3": 2.955, "optical_permittivity_zz": 3.978, "gap_ev": {"r2scan": 2.554, "hse06": 3.55, "dielectric_dependent_pbe0": 4.322, "dielectric_dependent_pbe0_with_vibrations": 4.329}, "cations": {"Si": {"anions_around": 4.0, "median_bond_angstrom": 1.651}, "Ti": {"anions_around": 4.952, "median_bond_angstrom": 1.935}}, "largest_force_left_ev_angstrom": 0.029, "structure_from_learned_potential": {"lattice_angstrom": [[11.58, 0.0, 0.0], [0.0, 11.58, 0.0], [0.0, 0.0, 11.58]], "sites_fractional": [["Si", 0.7747, 0.5277, 0.9156], ["O", 0.0566, 0.1561, 0.3627], ["O", 0.6466, 0.5976, 0.2208], ["O", 0.3503, 0.8461, 0.9063], ["N", 0.2753, 0.3381, 0.462], ["O", 0.2497, 0.227, 0.2518], ["Si", 0.6599, 0.006, 0.2469], ["Si", 0.929, 0.418, 0.2443], ["N", 0.1449, 0.8572, 0.176], ["Ti", 0.3609, 0.5839, 0.173], ["N", 0.6816, 0.4361, 0.983], ["O", 0.2753, 0.6673, 0.0767], ["Ti", 0.4952, 0.8387, 0.969], ["Ti", 0.2485, 0.8818, 0.5734], ["O", 0.4308, 0.2044, 0.0951], ["O", 0.4428, 0.4603, 0.8109], ["O", 0.8087, 0.2304, 0.0027], ["Ti", 0.2437, 0.4987, 0.419], ["O", 0.6317, 0.872, 0.2785], ["O", 0.3835, 0.5459, 0.4823], ["Ti", 0.609, 0.5684, 0.0758], ["Si", 0.1178, 0.4686, 0.1702], ["N", 0.088, 0.5313, 0.4781], ["O", 0.2314, 0.6878, 0.4049], ["Si", 0.9634, 0.4474, 0.5016], ["Si", 0.8983, 0.2356, 0.8925], ["O", 0.1068, 0.104, 0.1439], ["N", 0.0989, 0.7664, 0.5796], ["O", 0.0262, 0.2702, 0.9443], ["N", 0.3596, 0.0049, 0.609], ["O", 0.3309, 0.0665, 0.8352], ["N", 0.3921, 0.2293, 0.6627], ["O", 0.1167, 0.4589, 0.8068], ["O", 0.8951, 0.4318, 0.3767], ["Ti", 0.0869, 0.7799, 0.7316], ["Ti", 0.5103, 0.3441, 0.7196], ["O", 0.1649, 0.6976, 0.8554], ["N", 0.9902, 0.5443, 0.1929], ["O", 0.933, 0.1025, 0.851], ["Si", 0.337, 0.2627, 0.3521], ["Si", 0.4963, 0.3134, 0.1635], ["O", 0.7533, 0.5701, 0.7859], ["Ti", 0.903, 0.6431, 0.0938], ["N", 0.9717, 0.3065, 0.5483], ["N", 0.2417, 0.498, 0.2484], ["N", 0.1912, 0.9057, 0.7345], ["Ti", 0.9953, 0.9726, 0.8944], ["Si", 0.4422, 0.065, 0.1298], ["O", 0.7476, 0.6381, 0.0064], ["O", 0.6031, 0.8565, 0.861], ["Si", 0.615, 0.9323, 0.7432], ["Si", 0.1841, 0.9896, 0.1142], ["Ti", 0.1489, 0.3597, 0.9194], ["Ti", 0.3033, 0.8577, 0.2916], ["O", 0.0087, 0.7378, 0.3705], ["Si", 0.4312, 0.0212, 0.4828], ["N", 0.8468, 0.314, 0.7862], ["O", 0.819, 0.3849, 0.1685], ["Ti", 0.0217, 0.164, 0.5191], ["Ti", 0.0502, 0.8755, 0.3103], ["Si", 0.29, 0.2253, 0.5586], ["O", 0.758, 0.1981, 0.5598], ["Si", 0.262, 0.9466, 0.855], ["O", 0.8481, 0.7762, 0.1627], ["O", 0.5013, 0.9808, 0.0336], ["O", 0.5159, 0.6956, 0.0432], ["O", 0.9552, 0.8756, 0.7713], ["N", 0.4659, 0.4484, 0.1], ["O", 0.9312, 0.9611, 0.253], ["N", 0.4164, 0.7063, 0.2773], ["N", 0.5834, 0.7104, 0.4574], ["O", 0.5269, 0.27, 0.8584], ["N", 0.3208, 0.9917, 0.1712], ["N", 0.0532, 0.3381, 0.213], ["O", 0.747, 0.9739, 0.7168], ["O", 0.4555, 0.3109, 0.2979], ["Ti", 0.5816, 0.7269, 0.2974], ["N", 0.0264, 0.7019, 0.0159], ["O", 0.1696, 0.1634, 0.5876], ["Ti", 0.4078, 0.6984, 0.4677], ["Ti", 0.4379, 0.3715, 0.9363], ["O", 0.5381, 0.0485, 0.75], ["O", 0.6306, 0.2806, 0.1476], ["O", 0.1724, 0.9162, 0.4053], ["Ti", 0.8056, 0.3378, 0.6423], ["O", 0.92, 0.9361, 0.0194], ["O", 0.5359, 0.0695, 0.2341], ["O", 0.5786, 0.8434, 0.6412], ["O", 0.7394, 0.9891, 0.1324], ["O", 0.2948, 0.3094, 0.9283], ["N", 0.794, 0.7382, 0.6214], ["O", 0.1438, 0.4753, 0.0303], ["O", 0.9648, 0.6442, 0.7581], ["Si", 0.7367, 0.3291, 0.0699], ["Si", 0.8417, 0.6124, 0.6817], ["O", 0.5625, 0.0609, 0.4941], ["N", 0.8647, 0.5, 0.5954], ["Ti", 0.1674, 0.7664, 0.019], ["N", 0.3959, 0.902, 0.4076], ["Si", 0.1099, 0.2057, 0.2441], ["O", 0.9112, 0.5161, 0.9528], ["Si", 0.0991, 0.6789, 0.4618], ["Si", 0.8573, 0.9145, 0.1435], ["Ti", 0.8593, 0.9031, 0.6325], ["Si", 0.6715, 0.7855, 0.55], ["N", 0.1602, 0.9533, 0.9664], ["O", 0.3444, 0.7604, 0.5969], ["O", 0.9261, 0.0261, 0.5547], ["O", 0.3589, 0.1461, 0.4379], ["Si", 0.4073, 0.0914, 0.7185], ["O", 0.6405, 0.374, 0.6524], ["O", 0.7434, 0.9012, 0.5006], ["Ti", 0.7207, 0.0712, 0.4912], ["Ti", 0.0489, 0.5828, 0.8816], ["O", 0.7341, 0.0828, 0.3366]]}, "structure_after_r2scan": {"lattice_angstrom": [[11.205, 0.264, -0.071], [0.264, 11.592, -0.156], [-0.071, -0.156, 11.772]], "sites_fractional": [["Si", 0.7695, 0.5257, 0.9168], ["O", 0.0398, 0.1454, 0.359], ["O", 0.6451, 0.6188, 0.2265], ["O", 0.3752, 0.853, 0.8852], ["N", 0.2649, 0.335, 0.4675], ["O", 0.2405, 0.2191, 0.2649], ["Si", 0.6615, 0.0074, 0.2525], ["Si", 0.9088, 0.4231, 0.2485], ["N", 0.1431, 0.8615, 0.1805], ["Ti", 0.3465, 0.5751, 0.1877], ["N", 0.6679, 0.4396, 0.9777], ["O", 0.2748, 0.6584, 0.0792], ["Ti", 0.5181, 0.8534, 0.959], ["Ti", 0.237, 0.9022, 0.5796], ["O", 0.4113, 0.2062, 0.1035], ["O", 0.4727, 0.4647, 0.7895], ["O", 0.8266, 0.2462, 0.0007], ["Ti", 0.2299, 0.4957, 0.43], ["O", 0.6386, 0.8732, 0.2741], ["O", 0.3785, 0.5369, 0.4905], ["Ti", 0.6003, 0.5839, 0.0865], ["Si", 0.1075, 0.458, 0.183], ["N", 0.0658, 0.5405, 0.4779], ["O", 0.2175, 0.6772, 0.4201], ["Si", 0.947, 0.4543, 0.4967], ["Si", 0.9162, 0.2412, 0.8896], ["O", 0.0995, 0.1052, 0.1423], ["N", 0.0602, 0.7747, 0.5821], ["O", 0.054, 0.2633, 0.931], ["N", 0.3628, 0.0044, 0.6058], ["O", 0.3204, 0.0708, 0.8312], ["N", 0.38, 0.2276, 0.6662], ["O", 0.138, 0.4624, 0.8236], ["O", 0.8687, 0.4416, 0.3777], ["Ti", 0.0865, 0.7759, 0.735], ["Ti", 0.5155, 0.3311, 0.7031], ["O", 0.1626, 0.7021, 0.8628], ["N", 0.9771, 0.5421, 0.1996], ["O", 0.9369, 0.1034, 0.8482], ["Si", 0.335, 0.262, 0.3571], ["Si", 0.4835, 0.3163, 0.1602], ["O", 0.744, 0.5737, 0.7922], ["Ti", 0.8965, 0.6448, 0.0981], ["N", 0.9822, 0.3162, 0.5339], ["N", 0.2322, 0.4896, 0.2643], ["N", 0.182, 0.909, 0.7395], ["Ti", 0.9979, 0.9698, 0.8883], ["Si", 0.4397, 0.0697, 0.1335], ["O", 0.7438, 0.6341, 0.0122], ["O", 0.6367, 0.8725, 0.859], ["Si", 0.6308, 0.9392, 0.7376], ["Si", 0.1819, 0.9882, 0.1144], ["Ti", 0.1782, 0.3587, 0.9288], ["Ti", 0.3123, 0.8704, 0.2937], ["O", 0.9991, 0.7515, 0.3644], ["Si", 0.4456, 0.0237, 0.4861], ["N", 0.8571, 0.3192, 0.7852], ["O", 0.7937, 0.3966, 0.1712], ["Ti", 0.0, 0.1658, 0.5115], ["Ti", 0.048, 0.8875, 0.3153], ["Si", 0.2789, 0.2202, 0.5576], ["O", 0.8255, 0.1722, 0.5612], ["Si", 0.2657, 0.9463, 0.8558], ["O", 0.8463, 0.7863, 0.1539], ["O", 0.5043, 0.9917, 0.032], ["O", 0.5211, 0.715, 0.0394], ["O", 0.9496, 0.8667, 0.7734], ["N", 0.4648, 0.4599, 0.112], ["O", 0.9303, 0.9704, 0.2455], ["N", 0.4017, 0.7047, 0.2859], ["N", 0.5715, 0.7071, 0.4618], ["O", 0.5525, 0.2719, 0.8405], ["N", 0.3224, 0.991, 0.171], ["N", 0.036, 0.3345, 0.2232], ["O", 0.7581, 0.9763, 0.687], ["O", 0.4492, 0.3135, 0.2961], ["Ti", 0.5687, 0.7418, 0.3089], ["N", 0.0257, 0.6902, 0.0214], ["O", 0.1606, 0.148, 0.5744], ["Ti", 0.3929, 0.6864, 0.4698], ["Ti", 0.487, 0.3926, 0.9203], ["O", 0.5396, 0.0513, 0.7546], ["O", 0.6189, 0.2738, 0.1223], ["O", 0.1829, 0.915, 0.4123], ["Ti", 0.8183, 0.3274, 0.6398], ["O", 0.923, 0.9395, 0.0148], ["O", 0.5347, 0.0775, 0.2388], ["O", 0.5767, 0.8468, 0.6457], ["O", 0.7347, 0.0008, 0.1336], ["O", 0.3371, 0.3351, 0.929], ["N", 0.7895, 0.7255, 0.6208], ["O", 0.1515, 0.4551, 0.0516], ["O", 0.964, 0.6355, 0.7588], ["Si", 0.7306, 0.3327, 0.0638], ["Si", 0.8343, 0.6048, 0.6891], ["O", 0.578, 0.0632, 0.5164], ["N", 0.8514, 0.4907, 0.6021], ["Ti", 0.1634, 0.7625, 0.0272], ["N", 0.423, 0.9151, 0.3915], ["Si", 0.0975, 0.2006, 0.2489], ["O", 0.9116, 0.5095, 0.9502], ["Si", 0.0783, 0.6858, 0.4634], ["Si", 0.858, 0.9229, 0.1354], ["Ti", 0.8799, 0.8706, 0.6101], ["Si", 0.6641, 0.7789, 0.5525], ["N", 0.1661, 0.9472, 0.9691], ["O", 0.3292, 0.7723, 0.5883], ["O", 0.9292, 0.9838, 0.5186], ["O", 0.3683, 0.1484, 0.4427], ["Si", 0.403, 0.0913, 0.7203], ["O", 0.6458, 0.3355, 0.6246], ["O", 0.7433, 0.8781, 0.491], ["Ti", 0.7441, 0.0489, 0.5028], ["Ti", 0.0472, 0.5816, 0.8843], ["O", 0.737, 0.0712, 0.3515]]}, "run_times": ["r²SCAN and HSE06 on the channel's crystal in our DFT code (8 atoms): 85 s on 16 vCPUs (Intel Xeon).", "melt, quench and vibrations of the glass with PET-MAD, 6 runs (115 atoms): 1,496 to 3,101 s each on 4 vCPUs (AMD EPYC).", "r²SCAN relaxation of the glass in our DFT code, 6 runs (115 atoms): 349 to 1,073 s each on 16 vCPUs (Intel Xeon).", "levels of the glass in our DFT code, once with HSE06 and twice with dielectric-dependent PBE0, 6 runs (115 atoms): 582 to 804 s each on 16 vCPUs (Intel Xeon).", "melt and quench of the insulator on the channel with PET-MAD, 10 runs (241 atoms): 625 to 1,534 s each on 16 vCPUs (AMD EPYC, Intel Xeon).", "r²SCAN relaxation of the stack in our DFT code, 10 runs (241 atoms): 265 to 491 s each on 16 vCPUs (Intel Xeon)."]}